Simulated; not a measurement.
{"step": "Si–H + H₂O → Si–OH + H₂", "site": "a dangling bond on Si, backed by three O", "place": "3.6 Å into the amorphous SiO₂ from interface 2, Si(001) under SiO₂", "stack": "SiO₂ on Si(001) (model 3)", "series": ["a molecule that takes the H off one passivated site (at H113, a dangling bond on Si, backed by three O) in a stack of SiO₂ on Si(001) (model 3), by the molecule", "the step X–H + H₂O → X–OH + H₂ (X is the site's own atom), at the dangling bonds in a stack of SiO₂ on Si(001) (model 3)", "X–H + H₂O → X–OH + H₂ (X is the site's own atom), at the dangling bond that H113 leaves in a stack of SiO₂ on Si(001) (model 3), and in stacks of the same bonding, by the channel's share of Ge"], "model": "The clean cell has 208 atoms and is 10.9 × 10.9 Å in the plane. It repeats 18 Å of Si and 12 Å of amorphous SiO₂, with no vacuum. In the plane the Si has r²SCAN's lattice constant (a = 5.444 Å). The film is one small, fully bonded network of about 2.2 g/cm³, which stands in for the glass. The channel's atoms with one, two and three bonds to O number 2, 5 and 2 at interface 1, and 2, 5 and 0 at interface 2. The cell is one of 48 networks that were annealed by switching bonds under a model of springs, with six H atoms on chosen sorts of site. The learned potential PET-MAD relaxed the lowest, and r²SCAN chose among eight for a low energy, a clean gap, a small field in the channel and a usual density. The cell was aged until 47 anneals and pushes with PET-MAD proposed nothing that r²SCAN put 0.01 eV lower. r²SCAN then relaxed its atoms and its period. A real interface has many local structures, and this is only one. The disorder of so small a cell leaves a built-in field of about 0.5 V/nm in the film, in HSE06, which shifts its levels with depth.", "method": "Plane-wave PAW DFT in our DFT code, with waves that fade out about a cutoff of 510 eV and end at 561, the one k-point (¼, ¼, ¼) and 0.01 eV of Gaussian smearing. A model of springs sketched routes for this step, with its possible partners and the sides from which they meet. A learned potential followed those, and proposed 4 routes. The meta-GGA r²SCAN took a single point at each one's top, and relaxed the ends of each, with all atoms free in a fixed lattice. It ran a climbing-image nudged elastic band of five inner images on 3 of them, and the one with about the lowest top is given, with a preference for the named bonds and for low ends. The screened hybrid HSE06 then relaxed that route's ends and band again. The values in the double range-separated hybrid HISS are single points on HSE06's structures. The values in r²SCAN+rVV10 and the GGA RPBE are single points on r²SCAN's structures. The periodic images of each stage's fitted dipole are removed by this study's own model of layered dielectrics. Every functional's start, top and end were solved with a search for lower electronic states. This is one step at one site of one model, and another mechanism can be lower. The energies have no vibrations, tunnelling or temperature.", "known_errors": "Against 10 measured activation energies of H₂'s reaction with dangling bonds and of the H's loss, with zero-point terms, HSE06 was 0.35 eV off on average (16% of their size). That missed our marks, but beat predicting no change between like cases. The others' mean misses were: HISS 0.36 eV (17%), r²SCAN 0.39 eV (18%). At the Si and Ge of a channel, its barriers counted from H₂ in the gas were on average 0.33 eV too low (21%), and its energies to free an H atom 0.48 eV too high (18%). Some of the measured barriers count from H₂ dissolved in the oxide, which could move that first error by 0.1 eV (6%) either way. Those are all in Si, SiGe, SiC or SiO₂, and no other material's, passivant's or step's energy was checked. In 162 cases drawn at random, a wider search from another seed found a top over 0.1 eV lower in r²SCAN for 11, by up to 1.05 eV (65% of its barrier). In 124 cases, VASP's r²SCAN barrier on the same structures differed by 0.01 eV on average (0.9%).", "notes": ["In HSE06 the program warned that an end may lie above its minimum, which would make the barrier from it too low."], "conventions": "The reaction energy is the end's less the start's. Each is this route's own local minimum, with the reactants or the products side by side, and their lowest form can lie well under it. Atoms keep their numbers in the clean stack, but for added ones and the site's own H, which follow those, and z runs across the layers. Each near atom is given in one periodic image, so a bond may cross the cell's edge. An IAO charge is an atom's charge in our DFT code's intrinsic atomic orbitals.", "bonds_in_HSE06": {"broken": ["Si112–H209", "O210–H212"], "formed": ["Si112–O210", "H209–H212"]}, "barrier_eV": {"HSE06": 1.55, "HISS": 1.7, "r²SCAN": 1.51, "r²SCAN+rVV10": 1.5, "RPBE": 1.41}, "reverse_barrier_eV": {"HSE06": 2.17, "HISS": 2.34, "r²SCAN": 2.2, "r²SCAN+rVV10": 2.19, "RPBE": 2.08}, "reaction_energy_eV": {"HSE06": -0.61, "HISS": -0.64, "r²SCAN": -0.68, "r²SCAN+rVV10": -0.68, "RPBE": -0.66}, "eV over the neutral passivated site alone and H₂O in the gas": {"start": {"HSE06": -0.12, "HISS": -0.17, "r²SCAN": -0.29, "r²SCAN+rVV10": -0.47, "RPBE": 0.26}, "top": {"HSE06": 1.44, "HISS": 1.52, "r²SCAN": 1.22, "r²SCAN+rVV10": 1.03, "RPBE": 1.68}, "end": {"HSE06": -0.73, "HISS": -0.81, "r²SCAN": -0.98, "r²SCAN+rVV10": -1.16, "RPBE": -0.4}}, "agreement_of_the_functionals": {"spread_of_the_barrier": "0.29 eV, or 19% of HSE06's barrier", "all_give_the_reaction_energy_one_sign": true}, "paths": {"HSE06": {"distance_along_it_angstrom": [0.0, 2.19, 5.72, 9.61, 11.39, 14.9, 17.23], "uncorrected_energy_eV": [0.0, 0.01, 0.04, 1.55, -0.31, -0.41, -0.62], "lengths_angstrom": {"Si112–H209": [1.46, 1.46, 1.46, 1.69, 2.59, 3.73, 3.95], "Si112–O210": [3.05, 3.06, 3.52, 1.8, 1.62, 1.62, 1.61], "H209–H212": [3.17, 2.87, 2.8, 1.12, 0.74, 0.74, 0.74], "O210–H212": [0.96, 0.96, 0.96, 1.14, 2.26, 2.33, 2.74]}}, "r²SCAN": {"distance_along_it_angstrom": [0.0, 2.18, 4.99, 7.37, 8.84, 11.74, 14.29], "uncorrected_energy_eV": [0.0, 0.24, 1.51, -0.48, -0.4, -0.36, -0.69], "lengths_angstrom": {"Si112–H209": [1.46, 1.46, 1.68, 2.81, 2.61, 3.05, 3.97], "Si112–O210": [3.06, 2.88, 1.81, 1.62, 1.62, 1.62, 1.61], "H209–H212": [3.17, 2.01, 1.13, 0.74, 0.74, 0.74, 0.74], "O210–H212": [0.97, 0.96, 1.14, 2.47, 2.28, 2.63, 2.75]}}}, "hydrogen's_vibrations_in_r²SCAN": {"moving_atoms_with_all_others_held": ["H209", "H212"], "harmonic_modes_per_cm": {"start": [521, 806, 867, 1198, 2308, 3593], "top": ["1131i", 748, 1128, 1252, 1706, 2051], "end": [177, 258, 286, 482, 563, 4413]}, "zero_point_energy_to_add_eV": {"barrier": {"H": -0.149, "D": -0.106}, "reverse_barrier": {"H": 0.044, "D": 0.031}, "reaction_energy": {"H": -0.193, "D": -0.137}}}, "rates": {"about": "Estimates as (kT/h) exp(−barrier/kT), with any zero-point term above, and with no entropy or tunnelling. They are for atoms that already lie as at that end, so the supply of a reactant isn't in them. A barrier under 0.15 eV has none, nor has a path with no top between its ends, or an end that is held or that lies over a dip. The isotope ratio is from the harmonic partition functions of the modes above. An error of 0.1 eV is a factor of 18 at 125 °C, and of 6 at 400 °C.", "forward at 125 °C": {"log10_per_second": {"HSE06": -4.8, "HISS": -6.7, "r²SCAN": -4.3, "r²SCAN+rVV10": -4.2, "RPBE": -3.0}, "spread_in_decades": 3.7, "rate_over_that_with_D_for_every_moving_H": 4.2}, "forward at 400 °C": {"log10_per_second": {"HSE06": 2.7, "HISS": 1.5, "r²SCAN": 3.0, "r²SCAN+rVV10": 3.0, "RPBE": 3.7}, "spread_in_decades": 2.2, "rate_over_that_with_D_for_every_moving_H": 2.6}, "reverse at 125 °C": {"log10_per_second": {"HSE06": -15.1, "HISS": -17.3, "r²SCAN": -15.5, "r²SCAN+rVV10": -15.4, "RPBE": -14.0}, "spread_in_decades": 3.3, "rate_over_that_with_D_for_every_moving_H": 1.5}, "reverse at 400 °C": {"log10_per_second": {"HSE06": -3.4, "HISS": -4.7, "r²SCAN": -3.7, "r²SCAN+rVV10": -3.6, "RPBE": -2.8}, "spread_in_decades": 1.9, "rate_over_that_with_D_for_every_moving_H": 1.8}}, "electrons_in_HSE06": {"gap of Si, eV": 1.13, "start": {"iao_charges": {"H209": -0.16, "O210": -0.82, "H211": 0.38, "H212": 0.39, "Si112": 1.58}, "localised orbitals over the valence edge of Si": [{"eV": -2.71, "spin": "both", "filling": 1.0, "largest_shares": {"O210": 0.6}}]}, "top": {"iao_charges": {"H209": -0.26, "O210": -0.75, "H211": 0.44, "H212": 0.34, "Si112": 1.7}, "localised orbitals over the valence edge of Si": [{"eV": -2.67, "spin": "both", "filling": 1.0, "largest_shares": {"H209": 0.2, "O151": 0.08, "O210": 0.06, "O199": 0.06}}]}, "end": {"iao_charges": {"H209": 0.0, "O210": -0.85, "H211": 0.41, "H212": 0.0, "Si112": 1.85}}}, "ends_in_HSE06": {"start": [{"atom": "H209", "bonds_angstrom": {"Si112": 1.458}}, {"atom": "O210", "bonds_angstrom": {"H211": 0.959, "H212": 0.965}, "bond_angles_degrees": [104.7]}, {"atom": "H211", "bonds_angstrom": {"O210": 0.959}}, {"atom": "H212", "bonds_angstrom": {"O210": 0.965}}, {"atom": "Si112", "bonds_angstrom": {"H209": 1.458, "O199": 1.622, "O195": 1.623, "O151": 1.646}, "bond_angles_degrees": [104.0, 107.5, 110.4, 110.4, 111.5, 112.9]}], "end": [{"atom": "H209", "bonds_angstrom": {"H212": 0.744}}, {"atom": "O210", "bonds_angstrom": {"H211": 0.956, "Si112": 1.609}, "bond_angles_degrees": [121.0]}, {"atom": "H211", "bonds_angstrom": {"O210": 0.956}}, {"atom": "H212", "bonds_angstrom": {"H209": 0.744}}, {"atom": "Si112", "bonds_angstrom": {"O210": 1.609, "O199": 1.612, "O195": 1.613, "O151": 1.635}, "bond_angles_degrees": [104.3, 105.0, 111.0, 111.4, 112.5, 112.8]}]}, "near_atoms_in_HSE06_angstrom": {"start": {"H212": [-1.87, 1.1, -2.24], "H209": [-0.06, -0.61, -0.28], "O210": [-1.99, 0.23, -1.83], "Si112": [-0.85, -1.74, 0.2], "H211": [-1.87, -0.4, -2.55], "O178": [0.11, 2.36, 1.08], "O199": [-1.94, -1.25, 1.29], "O151": [0.2, -2.84, 0.84], "O202": [2.34, 1.15, 1.53], "O195": [-1.58, -2.55, -1.0], "O162": [-2.28, 2.47, -0.06], "O143": [2.4, -2.34, -0.47], "Si133": [1.56, 2.54, 1.78], "Si129": [-2.87, -0.42, 2.32], "Si130": [1.52, -3.52, 0.21], "H115": [-1.02, 3.15, -2.41], "O148": [-0.3, 3.97, -0.92], "Si140": [3.85, -1.62, -0.3], "O114": [-1.45, 2.66, -3.12], "Si136": [-3.76, 1.96, 0.42], "O163": [4.15, -0.37, -1.3], "Si121": [-2.34, -3.13, -2.28], "O145": [-2.25, -2.05, -3.49], "O158": [2.18, 2.23, -3.5], "O150": [-4.64, 1.19, -0.68], "O180": [2.29, 4.04, -1.58], "O182": [4.17, 2.26, -1.83], "Si132": [3.17, 3.2, -2.66], "Si141": [5.06, 0.92, -1.72], "Si124": [-1.23, 3.09, -4.66], "Si134": [-3.0, -1.76, -4.88], "O192": [-2.34, -0.4, -5.49], "O149": [-5.17, 0.64, -3.16], "O177": [-2.38, 2.31, -5.47]}, "top, those over 0.1 Å from the start": {"H212": [0.0, 0.0, 0.0], "H209": [0.09, -0.5, 0.99], "O210": [-0.36, -0.4, -1.0], "Si112": [-0.87, -1.64, 0.2], "H211": [-0.92, 0.03, -1.67], "O199": [-2.13, -1.21, 1.14], "O151": [0.19, -2.8, 0.7], "H115": [-1.03, 2.99, -2.4], "O114": [-1.37, 2.46, -3.12]}, "end, those over 0.1 Å from the start": {"H212": [1.61, 0.95, -1.67], "H209": [1.63, 0.96, -0.93], "O210": [-0.36, -0.43, -0.36], "Si112": [-0.96, -1.81, 0.21], "H211": [0.32, -0.43, -1.04], "O199": [-2.01, -1.34, 1.35], "O195": [-1.7, -2.66, -0.94], "H115": [-1.03, 2.95, -2.42], "O114": [-1.45, 2.52, -3.16]}}, "other_routes_in_r²SCAN": ["Its top lies 0.05 eV over the given one's.", "Its top lies 0.10 eV over the given one's."], "run_times": ["r²SCAN relaxation in our DFT code (208 atoms): 37 s on 16 vCPUs (AMD EPYC).", "r²SCAN single point with a search for lower states in our DFT code, 4 runs (208 to 211 atoms): 67 to 199 s each on 16 vCPUs (AMD EPYC, Intel Xeon).", "sketches of the reaction's routes from a model of springs: 4 s on 2 vCPUs (AMD EPYC).", "searches for saddles and their ends with a learned potential, and not DFT (211 atoms): 175 s on one shared H100.", "r²SCAN single point in our DFT code, 4 runs (211 atoms): 34 to 60 s each on 16 vCPUs (AMD EPYC, Intel Xeon).", "r²SCAN relaxation of a reaction's end in our DFT code, 8 runs (211 atoms): 45 to 210 s each on 16 vCPUs (AMD EPYC, Intel Xeon).", "r²SCAN elastic band in our DFT code, 3 runs (211 atoms): 1,398 to 2,362 s each on 16 vCPUs (AMD EPYC, Intel Xeon).", "HSE06 relaxation in our DFT code (208 atoms): 17 s on one H200.", "HSE06 single point with a search for lower states in our DFT code (208 atoms): 27 s on one H200.", "HSE06 relaxation of a reaction's end in our DFT code, 2 runs (211 atoms): 206 to 460 s each on 16 vCPUs (AMD EPYC, Intel Xeon).", "HSE06 elastic band in our DFT code (211 atoms): 24,815 s on 16 vCPUs (Intel Xeon).", "HSE06 single point with a search for lower states in our DFT code, 3 runs (211 atoms): 27 s each on one H100.", "HISS single point with a search for lower states in our DFT code, 3 runs (211 atoms): 41 to 43 s each on one H100.", "HISS single point with a search for lower states in our DFT code (208 atoms): 50 s on one H200.", "RPBE single point with a search for lower states in our DFT code, 4 runs (208 to 211 atoms): 53 to 222 s each on 16 vCPUs (AMD EPYC, Intel Xeon).", "r²SCAN+rVV10 single point with a search for lower states in our DFT code, 4 runs (208 to 211 atoms): 80 to 182 s each on 16 vCPUs (AMD EPYC, Intel Xeon).", "r²SCAN displacements of hydrogen in our DFT code, 3 runs (211 atoms): 190 to 999 s each on 16 vCPUs (AMD EPYC, Intel Xeon)."]}